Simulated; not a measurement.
{"formula": "NiFeO3", "space_group": "R3", "property": "spontaneous polarisation and its reversal", "method": {"name": "r²SCAN+U (U = 2.4 eV on Ni and 2.5 eV on Fe), with a search for a non-polar structure from which the Berry phase could be followed, at 0 K", "program": "The DFT code, with our own scripts for that search", "known_error": "The error of these figures isn't known, since our tests against measurement counted no such run."}, "notes": ["Of three far references that were found, DFT was given only the two that a learned potential, PET-OMat, chose after relaxing each itself. No value here is the potential's.", "References were sought only in the crystal's primitive cell. An antipolar order that needs a larger cell wasn't tried, and could lie far lower, even below the crystal.", "The search can miss a real ferroelectric, as in our tests it did NaNO₂, which reverses by turning its groups.", "The remaining notes are on the crystal's structure and ground state.", "In our tests on oxides, the gap in r²SCAN with a U missed measured ones by 0.5 eV on average, and was about as often too wide as too narrow.", "r²SCAN+U can choose the wrong magnetic order, or give one to a crystal that really has none."], "caution": "Some of these results are doubtful; see the notes after them.", "structure": {"cell": {"a": 4.979, "c": 13.539}, "sites": [["Ni", "3a", 0, 0, 0], ["Ni", "3a", 0, 0, 0.2924], ["Fe", "3a", 0, 0, 0.5001], ["Fe", "3a", 0, 0, 0.7983], ["O", "9b", -0.002, 0.7036, 0.893], ["O", "9b", 0.0065, 0.367, 0.0662]], "relaxed_in": "r²SCAN+U (U = 2.4 eV on Ni and 2.5 eV on Fe)", "starting_structure": "a calculated one from the Materials Project"}, "values": {"spontaneous_polarisation_μC_per_cm2": null, "switching_barrier_upper_bound_meV_per_atom": null, "polar_well_depth_upper_bound_meV_per_atom": null, "ideal_switching_field_upper_bound_MV_per_cm": null}, "ground_state": {"method": "r²SCAN+U", "program": "dft", "energy_above_hull_meV_per_atom": 93, "magnetic_order": "ferrimagnetic", "kind_of_order_is_decided_in_this_method": false}, "notes_on_the_results": {"notes": ["This run failed a check, so its figures are only in these notes, as calculated, and aren't given as values. The non-polar structure that was found is so distant that, without a firm path to it, it says little of the polar well.", "No polarisation or barrier is given. The reference is a non-polar structure halfway to the reversed crystal, but its moments aren't the crystal's. Each atom is taken straight to a nearby place of its kind in the reversed copy, so routes on which a group turns far, and most on which layers slide, aren't tried.", "Relaxed with its symmetry held, the reference has space group Imma, and came out 338 meV per atom above the crystal.", "With its own axes and origin, it has a = 5.208 Å, b = 5.861 Å and c = 6.482 Å, with Ni at 4c (0.25, 0.25, 0.25), Fe at 4d (0.25, 0.25, 0.75), O at 4e (0, 0.25, 0.5088) and O at 8h (0, 0.005, 0.8388).", "Another reference, in space group C2/m, lies 339 meV per atom above the crystal. It gives no polarisation, since its moments aren't the crystal's.", "The reference lies so high that it says little of how firmly the crystal is polar, and no depth is given for the polar well.", "The search found only far references, which take a large shear, or a shift of over 1.2 Å for some atom or 0.56 Å as a root mean square. A real crystal may well not switch by so long a route.", "The remaining notes are on the crystal's structure and ground state.", "The magnetic order is undecided, since the runs disagree on how the lowest states rank."]}, "run_times": {"this_property": ["The learned potential PET-OMat, screening of polarisation-switching paths (10 atoms, 3 paths): 21 s on 4 vCPUs (AMD EPYC).", "r²SCAN+U relaxation, 6 runs (10 atoms, spin-polarised): from 13 s (192 k-points, 4 steps) to 63 s (6×6×6 k-mesh, 20 steps) on 16 vCPUs (AMD EPYC), summing to 3.2 min.", "r²SCAN+U single point (10 atoms, 392 k-points, spin-polarised): 13 s on 16 vCPUs (AMD EPYC).", "r²SCAN+U single point with band energies, 6 runs (10 atoms, spin-polarised): from 10 s (384 k-points, bands at 30 k-points) to 23 s (392 k-points, bands at 327 k-points) on 16 vCPUs (AMD EPYC), summing to 92 s.", "Together these used 81 vCPU-minutes."]}}